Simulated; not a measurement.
{"formula": "Ru2FeAl", "space_group": "Fm-3m", "property": "relaxed structure and formation energy", "method": {"name": "r²SCAN", "program": "dft", "known_error": "On magnetic metals in our tests, it missed measured formation enthalpies by 0.08 eV per atom and volumes by 2% on average. Its competing phases and elements may have used any of our builds. Put on one zero, their energies agreed within 0.13 meV per atom in nine of ten, but about one magnetic run in fifty ended in another state."}, "notes": ["A learned potential took the relaxation's first steps, and DFT finished it. No distortion of lower symmetry was looked for, except any that an order of spins or orbitals brings, so the crystal may be unstable against one.", "The hull is built from a list of measured and predicted phases of these elements, in the same method. Most of those were relaxed by a learned potential and then loosely by DFT, which in a few left the potential's cell as it was.", "In our tests the cohesive energies of 22 transition metals missed by 0.4 eV per atom on average, and a compound carries its elements' errors in proportion.", "The states at the Fermi level are averaged over about 0.1 eV.", "The formation energy is relative to hcp Ru, ferromagnetic bcc Fe and fcc Al.", "Our list of phases has no other structure of this formula, so none was compared.", "r²SCAN puts the magnetic metals Cr, Fe and Co too low in energy beside many of their compounds, so one that has been made can seem unstable, most of all where that element is among its competing phases. In our tests, the formation energies of CoSb, Co₂P, Zr₂Co, HfCo₂, FeGe, FeSi and Cr₃Si lay about 0.1 to 0.2 eV per atom above measured ones, but those of Pt's alloys with Cr or Fe (CrPt₃, FePt, FePt₃ and Fe₃Pt) lay about as far below.", "r²SCAN can give a metal moments that are too large, or that the real one lacks, and can choose the wrong order."], "structure": {"cell": {"a": 5.939}, "sites": [["Ru", "8c", 0.25, 0.25, 0.25], ["Fe", "4a", 0, 0, 0], ["Al", "4b", 0.5, 0.5, 0.5]], "relaxed_in": "r²SCAN", "before_relaxation": {"source": "a calculated one from the Alexandria database", "space_group": "Fm-3m", "cell": {"a": 5.976}, "sites": [["Ru", "8c", 0.25, 0.25, 0.25], ["Fe", "4a", 0, 0, 0], ["Al", "4b", 0.5, 0.5, 0.5]]}}, "values": {"formation_energy_eV_per_atom": -0.389, "energy_above_hull_meV_per_atom": 0, "cohesive_energy_eV_per_atom": 5.6, "band_gap_eV": 0.0, "states_at_fermi_level_per_eV_per_atom": 0.56, "unenhanced_sommerfeld_coefficient_mJ_per_K2_per_mol_of_atoms": 1.32, "density_g_per_cm3": 9.03, "volume_Å3_per_atom": 13.09, "magnetic_order": "antiferromagnetic", "kind_of_order_is_decided_in_this_method": true, "net_moment_μB_per_formula_unit": 0.0, "dimensions_of_bonding": 3, "is_polar": false, "nearest_neighbours_Å": {"Ru–Al": 2.57, "Ru–Fe": 2.57}, "neighbours": {"Ru": "4 Fe at 2.57 Å, 4 Al at 2.57 Å and 6 Ru at 2.97 Å", "Fe": "8 Ru at 2.57 Å and 6 Al at 2.97 Å", "Al": "8 Ru at 2.57 Å and 6 Fe at 2.97 Å"}, "lowest_mixture_of_other_formulas": [{"formula": "FeRu4Al3", "space_group": "P4/mmm", "share_of_atoms": 0.667, "formation_energy_eV_per_atom": -0.566, "structure_is_by_analogy": true}, {"formula": "Fe", "share_of_atoms": 0.167}, {"formula": "Ru", "share_of_atoms": 0.167}], "energy_above_that_mixture_meV_per_atom": -11}, "notes_on_the_results": {"notes": ["The relaxed crystal is itself among the listed phases, one built by analogy with a form of Ru₂FeGa."]}, "run_times": {"relaxation_and_ground_state": ["The learned potential PET-OMat, first guess at the structure, which DFT may not use (4 atoms): 11 s on 4 vCPUs (AMD EPYC).", "r²SCAN single point, 9 runs: from 5 s (4 atoms, 9×9×9 k-mesh, light settings) to 27 s (16 atoms, 216 k-points, spin-polarised, light settings) on 4 vCPUs, summing to 1.8 min.", "r²SCAN relaxation (4 atoms, 9×9×9 k-mesh, spin-polarised, 4 steps): 9 s on 4 vCPUs (Intel Xeon).", "r²SCAN relaxation, 2 runs (spin-polarised, 4 steps): 8 s (4 atoms, 16×16×16 k-mesh) and 9 s (8 atoms, 392 k-points) on 16 vCPUs (AMD EPYC).", "r²SCAN single point with band energies (8 atoms, 864 k-points, bands at 213 k-points, spin-polarised): 8 s on 16 vCPUs (AMD EPYC).", "Together these used 15 vCPU-minutes."]}}